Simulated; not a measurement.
{"formula": "Gd3Co11B4", "space_group": "P6/mmm", "property": "magnetic moments under pressure", "method": {"name": "r²SCAN, from cells of slightly less and more volume with the shape and atoms relaxed, at 0 K", "program": "dft", "known_error": "In our tests of r²SCAN on three strongly magnetic metals, the net moment's fall with pressure was within 12% of the measured one in two of them, but three times too small in YFe₂, and in 29 crystals whose d ln m/d ln V was 1 or more, another meta-GGA found no magnetic order in half, and typically differed by a factor of two in the rest."}, "notes": ["The remaining notes are on the crystal's structure and ground state.", "r²SCAN puts the magnetic metals Cr, Fe and Co too low in energy beside many of their compounds, so one that has been made can seem unstable, most of all where that element is among its competing phases.", "r²SCAN can give a metal moments that are too large, or that the real one lacks, and can choose the wrong order."], "caution": "Some of these results are doubtful; see the notes after them.", "structure": {"cell": {"a": 5.059, "c": 9.677}, "sites": [["Gd", "1a", 0, 0, 0], ["Gd", "2e", 0, 0, 0.3442], ["Co", "2c", "1/3", "2/3", 0], ["Co", "3g", 0.5, 0, 0.5], ["Co", "6i", 0.5, 0, 0.2], ["B", "4h", "1/3", "2/3", 0.3524]], "relaxed_in": "r²SCAN", "starting_structure": "a calculated one from the Materials Project"}, "values": {"log_moment_slope_with_log_volume": 0.44, "hydrostatic_bulk_modulus_GPa": 178}, "ground_state": {"method": "r²SCAN", "program": "dft", "energy_above_hull_meV_per_atom": 35, "magnetic_order": "ferrimagnetic", "kind_of_order_is_decided_in_this_method": false}, "notes_on_the_results": {"notes": ["With 2% less and more volume (steps of 0.02 in ln V), and the shape and atoms relaxed, in the same magnetic order, the pressure changes by +3.71 and −3.41 GPa, which is a bulk modulus of 178 GPa. Each 1% of volume changes a by 0.35% and c by 0.30%.", "The integral of the spin density's size, which is 2.06 μB per atom, changes by −0.92% when squeezed and by +0.84% when stretched, so d ln m/d ln V is 0.44. The net moment changes by +0.170 and −0.140 μB per formula unit.", "Its elastic constants didn't settle whether the structure is mechanically stable, and these results are for it with its symmetry kept.", "The remaining notes are on the crystal's structure and ground state.", "The magnetic order is undecided, since the lowest states are too close to rank with confidence."]}, "run_times": {"this_property": ["r²SCAN relaxation in a fixed cell, 5 runs (18 atoms, 500 k-points, spin-polarised): from 31 s to 48 s (both of those: 3 steps) on 16 vCPUs (AMD EPYC), summing to 3.2 min."]}}